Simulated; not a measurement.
{"formula": "CaSnF6", "space_group": "R-3", "property": "point defect", "of": {"defect": "Li on Ca's site"}, "method": {"name": "r²SCAN supercell at one k-point, searched from several starting structures in PBEsol, corrected for its size, and set against HSE06's band edges", "program": "VASP 6.6.1, with our DFT code for the band edges and the permittivity, and pydefect 0.10.1 for the correction", "known_error": "Twenty-four acceptors' levels were 0.26 eV from measured ones on average, and mostly too deep; formation energies were 0.5 eV off for Schottky and Frenkel pairs, nearly all in halides, and a like calculation of neutral oxygen vacancies was 0.8 eV off."}, "notes": ["Charges from +3 to −1 were calculated, in a supercell of 48 atoms whose images lie 10.0 Å apart. There, at one mean-value k-point, away from Γ, VASP relaxed 20 defect structures with PBEsol, and then, with r²SCAN, the best at each charge that the defect held. A relaxation stops, often at its first step in the second functional, once it is predicted to gain under 4 meV more in the first or 8 meV in the second, and that gain is counted. One that runs out of steps may have up to 50 meV left. The size correction (after Kumagai and Oba) uses a static permittivity of 4.6 to 4.9 by axis.", "Only the nearest neighbours are listed, so longer bonds may be left out.", "The remaining notes are on the crystal's structure and ground state.", "The gap of a halide in r²SCAN is typically 25 to 35% too narrow, by our tests."], "caution": "Some of these results are doubtful; see the notes after them.", "structure": {"cell": {"a": 5.678, "c": 14.707}, "sites": [["Ca", "3a", 0, 0, 0], ["Sn", "3b", 0, 0, 0.5], ["F", "18f", 0.0237, 0.4214, 0.2442]], "relaxed_in": "r²SCAN", "starting_structure": "a calculated one from the Materials Project"}, "values": {"stable_charges": null, "transition_levels": null, "formation_energy_with_fermi_level_at_valence_band_top_eV": null, "formation_energy_with_fermi_level_in_mid_gap_eV": null}, "ground_state": {"method": "r²SCAN", "program": "our DFT code", "energy_above_hull_meV_per_atom": 0, "magnetic_order": "none"}, "notes_on_the_results": {"notes": ["The band edges are HSE06's, by our DFT code, 8.1 eV apart. Aligned by the mean electrostatic potential, HSE06's valence-band top lies 1.12 eV below r²SCAN's, and its conduction-band bottom 0.32 eV above r²SCAN's, whose gap is 6.71 eV with the supercell's settings. These values leave out spin–orbit coupling, which hardly changes the ground state's gap. Unless it is said below, a deep level stays put while those edges move, so its depth changes by that edge's shift.", "The defect's levels aren't settled, since at a charge of +3 the whole cell rearranged. Started from the same rearrangement, the perfect supercell gains nothing that matters in PBEsol, so the rearrangement is the defect's own, and reaches too far for this cell.", "The study goes on without counting those runs of the defect, so none of the numbers below is settled. That leaves no calculated state at a charge of +3, though one there may be stable. It may lie far lower, so any formation energy below may be far too high, and any charge beyond those that were calculated is a guess. As the Fermi level rises through the gap, the defect's charge goes from 0 to −1. (0/−1) lies 3.18 eV above the valence-band top and 4.97 eV below the conduction-band bottom: its hole traps itself on a single F (one with 1 Li and 1 Sn neighbours). That comes from the closed shell's own orbital, counted from the band edge, which avoids the self-interaction that spreads such a carrier. This level moves with that edge, so HSE06's shift is no part of its depth. A missing state could only deepen the acceptor level.", "At a charge of −1, it has 6 F at 2.13 to 2.17 Å, where Ca had 6 F at 2.25 Å. At a charge of 0 the defect has the trapped hole. 96% of its orbital is on one F. The F's bond to Sn, of 1.94 Å, lengthens by 0.35 Å, and its bond to Li, of 2.17 Å, lengthens by 0.28 Å.", "Formation energy, not settled: 0.21 eV with the Fermi level in mid-gap (1.11 eV at the valence-band top and −3.86 eV at the conduction-band bottom), under the conditions of growth that favour the defect most, with chemical potentials, counted from the elements at 0 K, of −5.81 eV for Li and −11.27 eV for Ca, in equilibrium with F₂ gas at 1000 K and 1 bar, solid SnF₄ from the Materials Project and solid Li₂SnF₆ from the Materials Project. Where the energy is below zero, the defect would form until it had moved the Fermi level.", "At a charge of 0 the defect can capture an electron from the conduction-band bottom, which frees 4.97 eV. Its luminescence isn't settled, since its levels aren't, so these numbers are only for information. The atoms then move, by 5.1 amu^½ Å in mass-weighted distance, and give 2.27 eV to phonons, so the emission peaks at 2.70 eV. Of that relaxation, 0.69 eV is the correction for the cell's size, mostly for the ions' polarisation beyond it. The motion and its forces are only those within the cell. By the forces that set off that motion, the phonons' mean energy is 39 meV, and so the Huang–Rhys factor is 58. That makes the band 0.70 eV wide at half its height in the cold, and 0.88 eV at 300 K. The two states' parabolas cross 0.80 eV up, which is the classical barrier to capture without light. Any error in HSE06's gap passes into these energies.", "At a charge of +3 at least one starting structure didn't settle, or rearranged the whole cell, and is left out.", "These further numbers aren't settled. A state at a charge of +3 isn't counted, since the whole cell rearranged. If it is counted, then by r²SCAN's own states, at +3, +1, 0 and −1, without the trapped one, the uncounted state at a charge of +3 misses being stable by 2.60 eV. A carrier in a wide orbital is counted from its band edge there, and moves with it from r²SCAN to HSE06. The energy of so spread a hole depends on the cell. At its one k-point, the perfect crystal's highest filled level lies 0.01 eV below the valence-band top."]}, "run_times": {"this_property": ["Our DFT code, r²SCAN single point (8 atoms, 4×4×4 k-mesh): 5 s on 4 vCPUs (AMD EPYC).", "Our DFT code, HSE06 single point (8 atoms, 50 k-points): 15 s on 16 vCPUs (AMD EPYC).", "Our DFT code, r²SCAN single point with band energies (8 atoms, 5×5×5 k-mesh, bands at 4 k-points): 6 s on 4 vCPUs (AMD EPYC).", "Our DFT code, r²SCAN DFPT Γ-point phonons, permittivity and Born charges with their ground state (8 atoms, 4×4×4 k-mesh, further k-points of its own for the field's response): 10 s on 16 vCPUs (AMD EPYC).", "pydefect, finite-size charge corrections, 27 runs: 2 to 3 s each on 4 vCPUs (AMD EPYC), summing to 66 s.", "Its runs, timed or not, include those on the perfect crystal, and any on an element, but not those behind its hull of competing phases."]}}